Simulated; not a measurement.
{"formula": "Sr3Al2P4", "space_group": "C2/c", "property": "quasiparticle band gap", "method": {"name": "G₀W₀ from r²SCAN, without phonons or spin–orbit coupling, but for the values that name the coupling", "program": "dft", "known_error": "In our tests on 44 semiconductors without heavy atoms, none an oxide, G₀W₀ from r²SCAN missed the measured band gap by 0.15 eV on average, and was more often too wide."}, "notes": ["For the gap with spin–orbit coupling, each band edge is moved as the coupling moves it in r²SCAN.", "The DFT code gives the quasiparticle levels, and our own scripts extrapolate them in plane waves and k-points and interpolate them onto a denser mesh of k-points."], "caution": "The crystal's structure or ground state is in some doubt; see the notes after the results.", "values": {"band_gap_eV": 2.35, "gap_type": "direct", "valence_top_at": "Γ", "conduction_bottom_at": "Γ", "least_direct_gap_eV": 2.35, "numerical_error_eV": 0.06, "quasiparticle_weight_at_valence_top": 0.76, "quasiparticle_weight_at_conduction_bottom": 0.79, "gap_between_the_same_states_in_r²SCAN_eV": 1.63, "gap_between_the_same_states_with_bare_exchange_eV": 7.1, "band_gap_with_spin_orbit_eV": 2.35, "least_direct_gap_with_spin_orbit_eV": 2.35}, "structure": {"cell": {"a": 13.199, "b": 10.184, "c": 6.682, "beta": 91.21}, "sites": [["Sr", "4e", 0, 0.0983, 0.25], ["Sr", "8f", 0.1226, 0.3692, 0.5427], ["Al", "8f", 0.2051, 0.1231, 0.9197], ["P", "8f", 0.1186, 0.3225, 0.0237], ["P", "8f", 0.1608, 0.0789, 0.5789]], "relaxed_in": "r²SCAN", "starting_structure": "a calculated one from the Materials Project"}, "ground_state": {"method": "r²SCAN", "program": "dft", "energy_above_hull_meV_per_atom": 0, "band_gap_eV": 1.63, "magnetic_order": "none"}, "notes_on_the_results": {"notes": ["On 18 k-points, with the screening and the empty bands cut off at 100 eV, G₀W₀'s gap is an unconverged 2.19 eV. Extrapolating the mesh, from 9 and 18 points, changes that by +0.02 eV. Extrapolating the basis, by runs with harder PAW files and cutoffs of up to 260 eV on a coarser mesh, and by a remainder that is fitted to higher cutoffs in small cells, changes it by +0.14 eV. The numerical error is about ±0.06 eV, mostly from the basis.", "Spin–orbit coupling changes r²SCAN's gap by under 0.02 eV.", "The remaining notes are on the crystal's structure and ground state.", "Learned potentials relaxed some other structures of this formula and put them higher, and DFT didn't calculate them, so one may still be lower."]}, "run_times": {"this_property": ["G₀W₀@r²SCAN quasiparticle energies with their ground state, 3 runs (18 atoms): from 11 s (9 k-points, 1,075 bands, 100 eV screening cutoff) to 33 s (18 k-points, 1,075 bands, 100 eV screening cutoff) on 16 vCPUs (AMD EPYC), summing to 76 s.", "G₀W₀@r²SCAN quasiparticle energies with their ground state, 2 runs (18 atoms, 2 k-points): 22 s (1,075 bands, 100 eV screening cutoff) and 53 s (1,169 bands, 105 eV screening cutoff) on 4 vCPUs (AMD EPYC).", "G₀W₀@r²SCAN quasiparticle energies with their ground state (18 atoms, 2 k-points, 4,346 bands, 260 eV screening cutoff): 80 s on 60 vCPUs (Intel Xeon).", "r²SCAN single point with band energies (18 atoms, 24 k-points, bands at 6 k-points): 16 s on 4 vCPUs (AMD EPYC).", "r²SCAN+SOC single point with band energies (18 atoms, 24 k-points, with a search for the band edges over many further k-points): 9 s on 16 vCPUs (AMD EPYC).", "Together these used 1.8 vCPU-hours."]}}